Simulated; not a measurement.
{"series": "Responses to fields and strains: Fluorite oxides with 2 Ti on cation sites, in a cell of 32 formula units, as a (001) film at -1% strain", "what_changes": "the host", "about": "These values are gathered from the members' own records, and the series may have further members that aren't given here. A pair of members is compared in the methods that have both. The methods disagree on it if two put it in opposite orders, each by more than any stated margin, and it's otherwise too close to tell if one is within that margin. Signs are counted likewise. A percentage is null where the mean size is within the margin. Agreement between methods doesn't show that they're right.", "quantities": [{"quantity": "the polar phase's static permittivity normal to the film", "methods_and_checks": ["DFT, for one domain at 0 K, from structures that the learned potential PET-MAD proposed. Each functional has its own relaxations. Against measurements, the static permittivity of stress-free cells in r²SCAN+rVV10 had errors of −31 to +145% (8 values) in HfO2 and its alloys and −11 to +27% (6 values) in ZrO2 and its alloys."], "members": [{"member": "Hf0.5Zr0.5O2", "r²SCAN+rVV10": 25.2, "r²SCAN": 26.6, "PBEsol": 25.9, "LDA": 23.9}, {"member": "HfO2", "r²SCAN+rVV10": 22.5, "r²SCAN": 23.5, "PBEsol": 23.3, "LDA": 21.7}, {"member": "ZrO2", "r²SCAN+rVV10": 28.7, "r²SCAN": 30.7, "PBEsol": 29.1, "LDA": 26.7}], "agreement": {"margin": 0.3, "all methods": {"on_each_member's_sign": {"agree": 3, "disagree": 0}, "on_each_pair's_order": {"agree": 3, "disagree": 0}}, "r²SCAN against r²SCAN+rVV10": {"on_each_member's_sign": {"agree": 3, "disagree": 0}, "on_each_pair's_order": {"agree": 3, "disagree": 0}, "mean_difference": 1.47, "mean_absolute_difference_as_percent_of_the_mean_size": 5.8, "mean_absolute_difference_in_changes_between_members_as_percent_of_their_mean_size": 16.1}, "PBEsol against r²SCAN+rVV10": {"on_each_member's_sign": {"agree": 3, "disagree": 0}, "on_each_pair's_order": {"agree": 3, "disagree": 0}, "mean_difference": 0.633, "mean_absolute_difference_as_percent_of_the_mean_size": 2.5, "mean_absolute_difference_in_changes_between_members_as_percent_of_their_mean_size": 6.5}, "LDA against r²SCAN+rVV10": {"on_each_member's_sign": {"agree": 3, "disagree": 0}, "on_each_pair's_order": {"agree": 3, "disagree": 0}, "mean_difference": -1.37, "mean_absolute_difference_as_percent_of_the_mean_size": 5.4, "mean_absolute_difference_in_changes_between_members_as_percent_of_their_mean_size": 19.4}}}, {"quantity": "the polar phase's e33, in C/m²", "methods_and_checks": ["DFT, for one domain at 0 K, from structures that the learned potential PET-MAD proposed. Each functional has its own relaxations. Signs are for an axis along the polarisation, as counted from the fluorite structure. This quantity wasn't checked against measurements in HfO2 or ZrO2."], "members": [{"member": "Hf0.5Zr0.5O2", "r²SCAN+rVV10": -1.3, "r²SCAN": -1.29, "PBEsol": -1.2, "LDA": -1.34}, {"member": "HfO2", "r²SCAN+rVV10": -1.14, "r²SCAN": -1.09, "PBEsol": -1.07, "LDA": -1.18}, {"member": "ZrO2", "r²SCAN+rVV10": -1.53, "r²SCAN": -1.6, "PBEsol": -1.38, "LDA": -1.54}], "agreement": {"margin": 0.015, "all methods": {"on_each_member's_sign": {"agree": 3, "disagree": 0}, "on_each_pair's_order": {"agree": 3, "disagree": 0}}, "r²SCAN against r²SCAN+rVV10": {"on_each_member's_sign": {"agree": 3, "disagree": 0}, "on_each_pair's_order": {"agree": 3, "disagree": 0}, "mean_difference": -0.00333, "mean_absolute_difference_as_percent_of_the_mean_size": 3.3, "mean_absolute_difference_in_changes_between_members_as_percent_of_their_mean_size": 30.8}, "PBEsol against r²SCAN+rVV10": {"on_each_member's_sign": {"agree": 3, "disagree": 0}, "on_each_pair's_order": {"agree": 3, "disagree": 0}, "mean_difference": 0.107, "mean_absolute_difference_as_percent_of_the_mean_size": 8.1, "mean_absolute_difference_in_changes_between_members_as_percent_of_their_mean_size": 20.5}, "LDA against r²SCAN+rVV10": {"on_each_member's_sign": {"agree": 3, "disagree": 0}, "on_each_pair's_order": {"agree": 3, "disagree": 0}, "mean_difference": -0.03, "mean_absolute_difference_as_percent_of_the_mean_size": 2.3, "mean_absolute_difference_in_changes_between_members_as_percent_of_their_mean_size": 7.7}}}, {"quantity": "the polar phase's d33 with its plane clamped, in pm/V", "methods_and_checks": ["DFT, for one domain at 0 K, from structures that the learned potential PET-MAD proposed. Each functional has its own relaxations. Signs are for an axis along the polarisation, as counted from the fluorite structure. This quantity wasn't checked against measurements in HfO2 or ZrO2."], "members": [{"member": "Hf0.5Zr0.5O2", "r²SCAN+rVV10": -3.24, "r²SCAN": -3.22, "PBEsol": -3.1, "LDA": -3.32}, {"member": "HfO2", "r²SCAN+rVV10": -2.72, "r²SCAN": -2.6, "PBEsol": -2.66, "LDA": -2.83}, {"member": "ZrO2", "r²SCAN+rVV10": -4.02, "r²SCAN": -4.26, "PBEsol": -3.73, "LDA": -3.98}], "agreement": {"margin": 0.05, "all methods": {"on_each_member's_sign": {"agree": 3, "disagree": 0}, "on_each_pair's_order": {"agree": 3, "disagree": 0}}, "r²SCAN against r²SCAN+rVV10": {"on_each_member's_sign": {"agree": 3, "disagree": 0}, "on_each_pair's_order": {"agree": 3, "disagree": 0}, "mean_difference": -0.0333, "mean_absolute_difference_as_percent_of_the_mean_size": 3.8, "mean_absolute_difference_in_changes_between_members_as_percent_of_their_mean_size": 27.7}, "PBEsol against r²SCAN+rVV10": {"on_each_member's_sign": {"agree": 3, "disagree": 0}, "on_each_pair's_order": {"agree": 3, "disagree": 0}, "mean_difference": 0.163, "mean_absolute_difference_as_percent_of_the_mean_size": 4.9, "mean_absolute_difference_in_changes_between_members_as_percent_of_their_mean_size": 17.7}, "LDA against r²SCAN+rVV10": {"on_each_member's_sign": {"agree": 3, "disagree": 0}, "on_each_pair's_order": {"agree": 3, "disagree": 0}, "mean_difference": -0.05, "mean_absolute_difference_as_percent_of_the_mean_size": 2.3, "mean_absolute_difference_in_changes_between_members_as_percent_of_their_mean_size": 11.5}}}, {"quantity": "the tetragonal phase's static permittivity normal to the film, with its fourfold axis in the film's plane", "methods_and_checks": ["DFT, for one domain at 0 K, from structures that the learned potential PET-MAD proposed. Each functional has its own relaxations. Against measurements, the static permittivity of stress-free cells in r²SCAN+rVV10 had errors of −31 to +145% (8 values) in HfO2 and its alloys and −11 to +27% (6 values) in ZrO2 and its alloys."], "members": [{"member": "Hf0.5Zr0.5O2", "note": "In r²SCAN and PBEsol the tetragonal cell has distorted with the cell's own period, and only 33 to 37% of the Hf and Zr that could have eight bonds keep them. That can halve its permittivity. The other methods are in a less distorted form.", "r²SCAN+rVV10": 67.9, "r²SCAN": 39.1, "PBEsol": 36.3, "LDA": 68.4}, {"member": "HfO2", "note": "In every method the tetragonal cell has distorted with the cell's own period, and only 27 to 33% of the Hf and Zr that could have eight bonds keep them. That can halve its permittivity.", "r²SCAN+rVV10": 31.2, "r²SCAN": 32.0, "PBEsol": 31.7, "LDA": 30.3}, {"member": "ZrO2", "r²SCAN+rVV10": 64.6, "r²SCAN": 73.7, "PBEsol": 69.9, "LDA": 52.8}], "agreement": {"margin": 0.5, "all methods": {"on_each_member's_sign": {"agree": 3, "disagree": 0}, "on_each_pair's_order": {"agree": 2, "disagree": 1}}, "r²SCAN against r²SCAN+rVV10": {"on_each_member's_sign": {"agree": 3, "disagree": 0}, "on_each_pair's_order": {"agree": 2, "disagree": 1}, "mean_difference": -6.3, "mean_absolute_difference_as_percent_of_the_mean_size": 23.6, "mean_absolute_difference_in_changes_between_members_as_percent_of_their_mean_size": 103.3}, "PBEsol against r²SCAN+rVV10": {"on_each_member's_sign": {"agree": 3, "disagree": 0}, "on_each_pair's_order": {"agree": 2, "disagree": 1}, "mean_difference": -8.6, "mean_absolute_difference_as_percent_of_the_mean_size": 22.8, "mean_absolute_difference_in_changes_between_members_as_percent_of_their_mean_size": 100.5}, "LDA against r²SCAN+rVV10": {"on_each_member's_sign": {"agree": 3, "disagree": 0}, "on_each_pair's_order": {"agree": 3, "disagree": 0}, "mean_difference": -4.07, "mean_absolute_difference_as_percent_of_the_mean_size": 8.1, "mean_absolute_difference_in_changes_between_members_as_percent_of_their_mean_size": 33.5}}}, {"quantity": "the monoclinic phase's static permittivity normal to the film, with its long axis (when stress-free) along the film's normal and its twofold axis in the film's plane", "methods_and_checks": ["DFT, for one domain at 0 K, from structures that the learned potential PET-MAD proposed. Each functional has its own relaxations. Against measurements, the static permittivity of stress-free cells in r²SCAN+rVV10 had errors of −31 to +145% (8 values) in HfO2 and its alloys and −11 to +27% (6 values) in ZrO2 and its alloys."], "members": [{"member": "Hf0.5Zr0.5O2", "r²SCAN+rVV10": 16.0, "r²SCAN": 16.3, "PBEsol": 16.5, "LDA": 15.6}, {"member": "HfO2", "r²SCAN+rVV10": 15.1, "r²SCAN": 15.5, "PBEsol": 15.7, "LDA": 14.9}, {"member": "ZrO2", "r²SCAN+rVV10": 16.9, "r²SCAN": 17.2, "PBEsol": 17.4, "LDA": 16.4}], "agreement": {"margin": 0.2, "all methods": {"on_each_member's_sign": {"agree": 3, "disagree": 0}, "on_each_pair's_order": {"agree": 3, "disagree": 0}}, "r²SCAN against r²SCAN+rVV10": {"on_each_member's_sign": {"agree": 3, "disagree": 0}, "on_each_pair's_order": {"agree": 3, "disagree": 0}, "mean_difference": 0.333, "mean_absolute_difference_as_percent_of_the_mean_size": 2.1, "mean_absolute_difference_in_changes_between_members_as_percent_of_their_mean_size": 5.6}, "PBEsol against r²SCAN+rVV10": {"on_each_member's_sign": {"agree": 3, "disagree": 0}, "on_each_pair's_order": {"agree": 3, "disagree": 0}, "mean_difference": 0.533, "mean_absolute_difference_as_percent_of_the_mean_size": 3.3, "mean_absolute_difference_in_changes_between_members_as_percent_of_their_mean_size": 5.6}, "LDA against r²SCAN+rVV10": {"on_each_member's_sign": {"agree": 3, "disagree": 0}, "on_each_pair's_order": {"agree": 3, "disagree": 0}, "mean_difference": -0.367, "mean_absolute_difference_as_percent_of_the_mean_size": 2.3, "mean_absolute_difference_in_changes_between_members_as_percent_of_their_mean_size": 16.7}}}]}